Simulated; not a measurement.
{"formula": "W5Si3", "space_group": "I4/mcm", "property": "barrier to an atom's migration", "of": {"atom": "W", "mechanism": "vacancy", "path": "the easiest"}, "method": {"name": "r²SCAN in a supercell, on paths from nudged elastic bands in the learned potential PET-MAD", "program": "The DFT code, with UPET 0.3.1 and ASE 3.30 for the paths"}, "notes": ["The barrier is the least energy, above the lowest form of one isolated vacancy, at which the hops that were found join into an endless path. The energy to make the vacancy, its binding to other defects, and zero-point motion are left out.", "The supercell has 48 atoms and repeats every 9.6 Å, with the crystal's lattice held. The vacancy is neutral, since the crystal is a metal.", "The potential's own values and the size corrections come from structures that the learned potential PET-MAD relaxed and DFT didn't. The potential was trained on r²SCAN.", "Only hops between W's own sites were tried, though in an alloy a path through another element's may be lower.", "Each energy has its own size correction, for the strain between the defect and its periodic copies, which the potential finds in a cell of 288 atoms.", "An element's sites are numbered in the order in which the structure lists them.", "Fixed settings of the search for hops, unless a run says otherwise: BFGS relaxes the defect's forms to 0.015 eV/Å or for 150 steps, whichever comes first. A band starts with 5 to 9 images between its ends, and has springs of 1 eV/Å² and the improved tangent. FIRE moves it to 0.3 eV/Å or for 25 steps, and then, with its top image climbing and looser limits for the others, to 0.04 eV/Å or for 80 steps. A band that passes a resting place is split there. A top image that hasn't settled is then moved on its own, by BFGS. A hop is given up if its ends relax to other places, if over 0.12 eV/Å is left on its top image, or if an atom jumps over 2.2 Å between images. In a larger cell BFGS relaxes each form and saddle to 0.01 eV/Å or for 110 steps, with a saddle kept from moving along its band. Any band still running 120 minutes into the search is stopped, and so is any relaxation at 180 minutes.", "Fixed settings of DFT's correction of a hop: it takes up to 10 quasi-Newton steps, which start from the potential's force constants and move no atom over 0.2 Å. They end once the next is predicted to change the energy by under 0.02 eV, or 0.06 after the last that is allowed, and that change is added. A saddle whose first forces reach 0.15 eV/Å (rms) is also tested by a step off it, if any step is left.", "The values leave out spin–orbit coupling."], "caution": "Some of these results are doubtful; see the notes after them.", "structure": {"cell": {"a": 9.618, "c": 4.941}, "sites": [["W", "4b", 0, 0.5, 0.25], ["W", "16k", 0.0755, 0.2236, 0], ["Si", "4a", 0, 0, 0.25], ["Si", "8h", 0.1678, 0.6678, 0]], "relaxed_in": "r²SCAN", "starting_structure": "a calculated one from the Materials Project"}, "values": {"barrier_eV": 2.94, "path_crosses_the_crystal": "along c", "hops_calculated_in_DFT": [{"between": "W1 and W1", "length_Å": 2.47, "direction": "along c", "saddle_above_the_lowest_form_eV": 2.94}], "neighbours_of_the_moving_atom": {"at_the_limiting_saddle": "2 Si at 2.40 Å and 4 W at 2.82 Å", "nearest_other_atom_there": "Si at 3.18 Å", "nearest_Si_there_had_they_not_moved": "2.28 Å", "nearest_Si_when_it_is_on_its_lattice_site": "4 at 2.60 Å"}, "size_correction_in_the_barrier_eV": -0.2, "by_the_learned_potential_alone": {"barrier_eV": 2.78, "energies_along_the_limiting_hop_without_size_correction_eV": [0.0, 0.46, 2.05, 2.98, 2.18, 0.51, 0.0], "limiting_hop_bows_by_Å": 0.0}}, "ground_state": {"method": "r²SCAN", "program": "dft", "energy_above_hull_meV_per_atom": 20, "magnetic_order": "none"}, "notes_on_the_results": {"notes": ["As the potential relaxes it, without DFT, the vacancy is lowest at W1. It is 0.34 eV higher at W2.", "On the potential's vacancy and saddle, r²SCAN found forces of 0.20 eV/Å (rms). Relaxing them in r²SCAN moved atoms by up to 0.05 Å. That took 1 step for the vacancy and 1 step for the saddle.", "No barrier is given for all three directions, since the lowest path that was found between W's own sites needs a hop of 3.19 Å, while Si's lie 2.53 Å from them, so that a cycle of jumps through those, which isn't tried, may be lower.", "In the supercell the potential has 2.98 eV for the saddle that limits its own easiest path, and on the same structures, with no atom moved, a second potential, PET-OMat, has 2.34 eV.", "The search follows a limited number of forms and hops, and can miss a lower path. Of 10 candidate hops, 5 were followed to a saddle."]}, "run_times": {"this_property": ["The learned potential PET-MAD, relaxations and nudged elastic bands for a vacancy's hops (47 atoms, at least 5 paths, minima and saddles relaxed again with 287 atoms): 4.2 min on 16 vCPUs (Intel Xeon).", "The learned potential PET-MAD, finite-difference Hessian to precondition DFT's steps, 2 runs (47 atoms): 45 to 47 s each on 4 vCPUs (AMD EPYC).", "r²SCAN single point, 5 runs (47 atoms, 75 k-points): 19 to 53 s each on 16 vCPUs (AMD EPYC), summing to 2.4 min.", "Together these used 1.9 vCPU-hours."]}}